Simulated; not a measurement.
{"formula": "Na2ZnSi3O8", "space_group": "P2_1", "property": "piezoelectric response", "method": {"name": "r²SCAN, from the Berry phases and stresses of strained cells, the Born charges and the vibrations at Γ, at 0 K", "program": "dft", "known_error": "In our tests of r²SCAN on three crystals like wurtzite, d₃₃ was 2 to 20% from the measured one, and a soft crystal's coefficients, or those whose electrons' and atoms' parts largely cancel, can be much further off."}, "notes": ["The coefficients are the independent ones of one domain, in Voigt's notation, with x along a and y in the plane of a and b. e is for a held strain, and d for a free crystal. Both change sign in the inverted crystal.", "The remaining notes are on the crystal's structure and ground state.", "The gap in r²SCAN is typically 20 to 30% too narrow, by our tests."], "values": {"largest_longitudinal_e_C_per_m2": 0.11, "largest_longitudinal_d_pC_per_N": 1.5, "largest_shear_d_pC_per_N": 3.5, "size_of_hydrostatic_d_pC_per_N": 1.1, "largest_longitudinal_g_mV_m_per_N": 24.8, "largest_thickness_coupling_k2_percent": 0.2, "largest_shear_thickness_coupling_k2_percent": 0.5, "largest_clamped_film_e31f_C_per_m2": 0.14, "largest_harvesting_figure_GPa": 0.31, "e_C_per_m2": {"e14": -0.07, "e16": 0.01, "e21": 0.08, "e22": -0.11, "e23": -0.05, "e25": -0.06, "e34": 0.03, "e36": 0.07}, "d_pC_per_N": {"d14": -2.7, "d16": -0.4, "d21": 1.7, "d22": -1.5, "d23": -1.3, "d25": -1.8, "d34": 1.9, "d36": 1.7}, "elastic_constants_GPa": {"C11": 100, "C12": 38.3, "C13": 39.3, "C22": 104, "C23": 13.2, "C33": 87.1, "C44": 25.8, "C55": 33.5, "C66": 51.5, "C15": -8.0, "C25": -3.0, "C35": -5.4, "C46": -10.8}}, "structure": {"cell": {"a": 6.39, "b": 8.585, "c": 6.645, "beta": 103.78}, "sites": [["Na", "2a", 0.0895, 0, 0.4703], ["Na", "2a", 0.3309, 0.4392, 0.2181], ["Zn", "2a", 0.4662, 0.6284, 0.6056], ["Si", "2a", 0.0898, 0.1351, 0.9877], ["Si", "2a", 0.2528, 0.8174, 0.8956], ["Si", "2a", 0.3512, 0.3004, 0.7329], ["O", "2a", 0.0788, 0.9603, 0.8857], ["O", "2a", 0.1311, 0.2592, 0.8143], ["O", "2a", 0.1579, 0.6646, 0.9921], ["O", "2a", 0.2499, 0.1509, 0.2082], ["O", "2a", 0.2852, 0.7932, 0.6677], ["O", "2a", 0.2918, 0.4407, 0.5695], ["O", "2a", 0.4348, 0.1433, 0.6493], ["O", "2a", 0.4785, 0.8652, 0.0553]], "relaxed_in": "r²SCAN", "starting_structure": "a measured one from the Crystallography Open Database"}, "ground_state": {"method": "r²SCAN", "program": "dft", "energy_above_hull_meV_per_atom": 0, "magnetic_order": "none"}, "notes_on_the_results": {"notes": ["The longitudinal e is largest in size along b, at −0.11 C/m². Of that, +0.08 comes from the electrons with the atoms held, and −0.19 from the atoms' shifts, to which the vibration at 475 cm⁻¹ (81% O and 17% Si, by kinetic energy) gives −0.12.", "A plate's most nearly longitudinal thickness vibration has a coupling k² of up to 0.2%, with the plate's normal along b. Along it, the static permittivity with the cell held is 6.9, and the stiffness against stretching is 104 GPa. A shear thickness vibration's k² is up to 0.5%, with the normal along (x, y, z) = (0.67, 0.71, 0.22). Its motion is along (x, y, z) = (−0.47, 0.45, 0.76), with an e of 0.09 C/m² in size and a stiffness at zero field of 29.4 GPa. The static permittivity along that normal is 6.5.", "In a film that its substrate holds in the plane, the transverse coefficient e₃₁,f, which is the charge on its faces for a stretch in the plane, is up to 0.14 C/m² in size, with the film's normal along b. With that normal, e₃₁,f is +0.14 C/m² for a stretch along (x, y, z) = (0.94, 0.00, −0.35), against −0.06 for one across that. Of the +0.14, −0.06 comes from the electrons with the atoms held, and +0.20 from the atoms' shifts, to which the vibration at 961 cm⁻¹ (76% O and 24% Si, by kinetic energy) gives +0.15. The harvesting figure e₃₁,f²/ε is up to 0.31 GPa, with the normal along b, where the film's relative permittivity is 6.9.", "In size, the largest longitudinal d is 1.5 pC/N, along b. The largest voltage coefficient g of a plate with electrodes on its faces, which is d over the free crystal's permittivity, both along its normal, is 24.8 mV m/N, along b. The largest shear coefficient of any cut is 3.5 pC/N in size, with the field along (x, y, z) = (−0.09, 0.86, 0.51), and the shear in the plane normal to the field. The hydrostatic coefficient, which is the polarisation that an equal pressure on all sides gives, is 1.1 pC/N in size. For a field along the polar axis, in whichever sense gives the larger result, the least of the three principal strain coefficients is −1.5 pC/N."]}, "run_times": {"this_property": ["r²SCAN DFPT Γ-point phonons, permittivity and Born charges with their ground state (28 atoms, 36 k-points, further k-points of its own for the field's response): 51 s on 16 vCPUs (AMD EPYC).", "r²SCAN single point with Berry-phase polarisation, 5 runs (28 atoms, 48 k-points): 23 to 40 s each on 4 vCPUs (Intel Xeon), summing to 2.9 min.", "r²SCAN single point with Berry-phase polarisation, 4 runs (28 atoms, 48 k-points): 7 to 24 s each on 16 vCPUs, summing to 65 s.", "Together these used 43 vCPU-minutes."]}}